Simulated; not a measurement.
{"formula": "MgBe2Te3", "space_group": "Cc", "property": "point defect", "of": {"defect": "interstitial H"}, "method": {"name": "r²SCAN+rVV10 supercell at one k-point, searched from several starting structures in PBEsol, corrected for its size, and set against HSE06's band edges", "program": "VASP 6.6.1, with our DFT code for the band edges and the permittivity, and pydefect 0.10.1 for the correction", "known_error": "Hydrogen's levels were 0.07 eV from measured ones on average in eight semiconductors; formation energies were 0.5 eV off for Schottky and Frenkel pairs, nearly all in halides, and a like calculation of neutral oxygen vacancies was 0.8 eV off."}, "notes": ["Charges from +1 to −1 were calculated, in a supercell of 48 atoms whose images lie 11.0 Å apart. There, at one mean-value k-point, away from Γ, VASP relaxed eleven defect structures with PBEsol, and then, with r²SCAN+rVV10, the best at each charge that the defect held. A relaxation stops, often at its first step in the second functional, once it is predicted to gain under 4 meV more in the first or 8 meV in the second, and that gain is counted. One that runs out of steps may have up to 50 meV left. The size correction (after Kumagai and Oba) uses a static permittivity of 8.2 to 8.3 by axis.", "H₂ is taken as no richer than at 1000 K and 1 bar, and all else is at 0 K.", "Only its likeliest places were calculated, so a lower one may have been missed. Only the nearest neighbours are listed, so longer bonds may be left out. HSE06 often makes so wide a gap too narrow, by a few tenths of an eV or, in the widest, by over 2 eV, so levels may lie further from one edge or both than is given, and one just inside the true gap may be missed. The edges' error also passes into the formation energies of charged states, and of those with a shallow or localised carrier.", "The remaining notes are on the crystal's structure and ground state.", "The gap in r²SCAN+rVV10 is typically 20 to 30% too narrow, by our tests.", "With spin–orbit coupling a gap in r²SCAN+rVV10 is usually too narrow, so it needn't be nearer the real one than the gap without."], "structure": {"cell": {"a": 7.219, "b": 12.614, "c": 7.152, "beta": 108.58}, "sites": [["Mg", "4a", 0, 0.0862, 0], ["Be", "4a", 0.0011, 0.4165, 0.9937], ["Be", "4a", 0.497, 0.2427, 0.9929], ["Te", "4a", 0.3554, 0.3986, 0.0976], ["Te", "4a", 0.3602, 0.233, 0.6262], ["Te", "4a", 0.4034, 0.08, 0.1295]], "relaxed_in": "r²SCAN+rVV10", "starting_structure": "a calculated one from the Alexandria database"}, "values": {"host_band_gap_eV": 2.76, "stable_charges": [1, -1], "transition_levels": [{"charges": "+1/-1", "above_valence_band_eV": 0.89, "below_conduction_band_eV": 1.87}], "formation_energy_with_fermi_level_at_valence_band_top_eV": {"+1": 1.07, "-1": 2.85}, "formation_energy_with_fermi_level_in_mid_gap_eV": 1.47, "growth_for_these_energies": {"favours_the_defect": "most", "chemical_potentials_from_elements_at_0_K_eV": {"H": -0.71}, "in_equilibrium_with": ["H₂ gas at 1000 K and 1 bar"]}}, "ground_state": {"method": "r²SCAN+rVV10", "program": "our DFT code", "energy_above_hull_meV_per_atom": 45, "magnetic_order": "none"}, "notes_on_the_results": {"notes": ["Aligned by the mean electrostatic potential, HSE06's valence-band top lies 0.28 eV below r²SCAN+rVV10's, and its conduction-band bottom 0.11 eV above r²SCAN+rVV10's, whose gap is 2.37 eV with the supercell's settings. These values leave out spin–orbit coupling, which narrows the ground state's gap by 0.26 eV. Unless it is said below, a deep level stays put while those edges move, so its depth changes by that edge's shift.", "The level (+1/−1) takes more than one electron at once (negative U), and there the charge 0 lies 0.24 eV higher with its hole self-trapped (and its self-interaction taken out).", "At a charge of +1, it has 1 Te at 1.71 Å and 1 Be at 1.95 Å. At a charge of −1, it has 1 Be at 1.43 Å and 1 Mg at 2.04 Å, and one Be atom has moved 1.2 Å towards it.", "The following capture's numbers are only for information, and aren't settled, since one of its two states is never stable. At a charge of 0 the defect can capture an electron from the conduction-band bottom, which frees 2.11 eV. The atoms then move, by 3.6 amu^½ Å in mass-weighted distance, and give 0.31 eV to phonons, so the emission peaks at 1.80 eV. Of that relaxation, 0.11 eV is the correction for the cell's size, mostly for the ions' polarisation beyond it. The motion and its forces are only those within the cell. By the forces that set off that motion, the phonons' mean energy is 37 meV, and so the Huang–Rhys factor is 8.3. That makes the band 0.25 eV wide at half its height in the cold, and 0.32 eV at 300 K. The two states' parabolas cross 2.6 eV up, which is the classical barrier to capture without light. Any error in HSE06's gap passes into these energies. This capture is at the level (0/−1), 0.65 eV above the valence-band top and 2.11 eV below the conduction-band bottom. That isn't among the levels above, since the state at a charge of 0 misses being stable by 0.24 eV where it comes nearest. In that state the hole traps itself. 52% of its orbital is on one Te, with 23% in all on three more Te nearby. The first Te's 2 bonds to Be, of 2.43 Å, lengthen by between 0.02 and 0.06 Å, and its bond to Mg, of 2.70 Å, lengthens by 0.06 Å. The Te moves 0.24 Å relative to those neighbours.", "With the Fermi level at the valence-band top, the formation energy is 2.20 eV at a charge of 0. By these runs that charge is never stable."]}, "run_times": {"this_property": ["Our DFT code, r²SCAN single point, 2 runs (12 atoms): 15 s (36 k-points) and 30 s (135 k-points) on 4 vCPUs (AMD EPYC).", "Our DFT code, r²SCAN single point with band energies (12 atoms, 36 k-points, bands at 79 k-points): 15 s on 16 vCPUs (AMD EPYC).", "Our DFT code, r²SCAN single point with band energies, 2 runs (12 atoms, 36 k-points): 17 s (bands at 8 k-points) and 21 s (bands at 20 k-points) on 4 vCPUs (AMD EPYC).", "Our DFT code, HSE06 single point with band energies (12 atoms, 36 k-points, bands at 1 k-point): 4.2 min on 16 vCPUs (Intel Xeon).", "Our DFT code, r²SCAN single point with band energies (12 atoms, 4×4×4 k-mesh, bands at 4 k-points): 16 s on 4 vCPUs (Intel Xeon 6975P-C).", "Our DFT code, r²SCAN DFPT Γ-point phonons, permittivity and Born charges with their ground state (12 atoms, 60 k-points, further k-points of its own for the field's response): 6.7 min on 4 vCPUs (Intel Xeon Platinum 8488C).", "pydefect, finite-size charge corrections, 16 runs: 2 s each on 4 vCPUs (AMD EPYC), summing to 32 s.", "Its runs, timed or not, include those on the perfect crystal, and any on an element, but not those behind its hull of competing phases."]}}